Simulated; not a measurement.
{"formula": "Sr2Cu3AuSn4", "space_group": "P-4m2", "property": "optical response and colour of a metal", "method": {"name": "r²SCAN", "program": "dft", "known_error": "In our tests on 21 metals, its reflectance near 633 nm missed the measured one by 4 percentage points in the median, but by 19 to 28 in copper, TiN and AuAl₂, and in an earlier test by 38 in VN."}, "notes": ["The spectrum is that of independent particles, without local fields or spin–orbit coupling. The free electrons' damping isn't calculated, but taken as 0.1 eV. The transitions between bands are smeared by 0.1 eV, and their lifetimes, which would smooth peaks and dips, are left out.", "A reflectance is a flat surface's at normal incidence, and the colour is that of its mirror reflection in daylight. They and ε are means over polarisations. The film is free-standing and has that mean ε, and the sunlight is AM1.5G. The sphere is far smaller than the wavelength, and a value for a range is a mean over photon energy. The dip is the lowest clear local minimum from 390 to 750 nm, and its place is only rough.", "r²SCAN puts the filled d bands of Cu too high, so any transitions from them begin too low, in a true metal by some tenths of an eV.", "The lowest plasmon is taken as the first energy at which ε₁ rises through zero with an ε₂ under 2, or under 5 if that zero is sharp. The strongest peak of energy loss can lie far higher. Over 8 eV ε₁ often grazes zero, so the plasmon can be many eV wide, and another zero could have counted. Its energy hasn't been tested against measurement.", "The remaining notes are on the crystal's structure and ground state.", "r²SCAN puts grey tin, the reference for Sn, about 0.1 eV per atom too far below white tin, the metal (against the real difference in Mehl et al., arXiv:2010.07168). So a metal's formation energy can be about 0.1 eV too high for each Sn atom, as our fit to measured intermetallics also finds, with a wide scatter. That changes its energy above the hull only where elemental Sn is a competing phase."], "values": {"unscreened_plasma_energy_of_free_electrons_eV": 5.57, "least_unscreened_plasma_energy_over_polarisations_eV": 4.62, "polarisation_of_plasmon_and_onset": "across c", "lowest_plasmon_eV": 11.84, "interband_onset_eV": null, "reflectance_percent": {"450 nm": 44, "550 nm": 45, "633 nm": 60, "650 nm": 63}, "permittivity_at_633_nm": {"ε1": -6.9, "ε2": 9.1}, "dip_in_reflectance": {"wavelength_nm": 520, "reflectance_percent": 38}, "interband_ε2": {"0.5 eV": 54, "0.75 eV": 35, "1 eV": 18, "1.25 eV": 23, "1.5 eV": 15, "2 eV": 8.5, "3 eV": 11, "5 eV": 5.9}, "plasmonic_quality_−ε1/ε2_at_633_nm": 0.76, "colour_CIELAB": {"L*": 74, "a*": 12, "b*": 4, "C*": 12}, "sunlight_absorbed_by_an_opaque_piece_percent": 36, "daylight_through_a_10_nm_film_percent": 44, "width_of_hyperbolic_range_eV": 0.0, "absorption_of_a_small_sphere_in_water_um2_per_um3": {"400 to 700 nm": 23, "700 to 1350 nm": 5.8}, "mean_interband_ε2_from_800_to_2500_nm": 27}, "structure": {"cell": {"a": 4.579, "c": 10.873}, "sites": [["Sr", "2g", 0, 0.5, 0.2436], ["Cu", "1a", 0, 0, 0], ["Cu", "2g", 0, 0.5, 0.629], ["Au", "1b", 0.5, 0.5, 0], ["Sn", "1c", 0.5, 0.5, 0.5], ["Sn", "1d", 0, 0, 0.5], ["Sn", "2g", 0, 0.5, 0.8667]], "relaxed_in": "r²SCAN", "starting_structure": "a calculated one from the Alexandria database"}, "ground_state": {"method": "r²SCAN", "program": "dft", "energy_above_hull_meV_per_atom": 30, "magnetic_order": "none"}, "notes_on_the_results": {"notes": ["The free electrons' plasma energy is 5.57 eV (6.0 across c and 4.6 along c). The plasmon is given for light polarised across c, where the crystal conducts best. That polarisation's ε₁ first rises through zero at 2.36 eV, but with an ε₂ of 9.9 that is too damped to count as a plasmon. The lowest zero that is sharp, or has little loss, is the plasmon at 11.84 eV.", "Up to 8 eV, the mean ε₂ of the transitions between bands has a local peak of 11 at 3.0 eV. For light polarised across c, the ε₂ of the transitions between bands is already over 1 at 0.3 eV, the lowest energy that is looked at, so no onset is given. A clear window, in which it stays under 1 just above the plasmon, is looked for only where the plasmon lies under 5 eV.", "At 633 nm, by axis, ε is −8.3 + 10i across c and −4.1 + 6.9i along c. Depending on the polarisation, it reflects 64% across c and 53% along c, a contrast of 11 points.", "Between 0.5 and 5 eV, a small sphere of it in water absorbs with its most prominent peak at 2.26 eV, where its cross-section for each volume is 30 μm² per μm³ and ε is −0.75 + 5.9i for the polarisation that absorbs most. By 5 eV that cross-section has risen further, to 90. The sphere's plasmon needs ε₁ near −3.5 and a small ε₂.", "From 2.44 eV to 3.68 eV, ε₁ is negative for one polarisation and positive for another. But to count as hyperbolic it has to be larger in size than ε₂ in both, and no such range is 0.05 eV wide. Within that stretch it comes nearest at 3.16 eV, where ε is −3.4 + 10i across c and 4.1 + 11i along c."]}, "run_times": {"this_property": ["r²SCAN single point with independent-particle optics (10 atoms, 256 k-points, 128-point k-mesh for the optics, 153 bands, k·p interpolation between the k-points): 2.3 min on 4 vCPUs (AMD EPYC)."]}}